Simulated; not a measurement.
{"formula": "Mg4Se3S", "space_group": "R3m", "property": "Seebeck coefficient against doping and temperature", "of": {"carriers": "holes"}, "method": {"name": "Boltzmann equation at a constant relaxation time, on r²SCAN's bands with spin–orbit coupling and without rVV10", "program": "The DFT code and BoltzTraP2 26.3.1", "known_error": "In our only tests with gaps over 1 eV in r²SCAN, on three oxides and TiCoSb, whose gaps reach 2.2 eV, it fell short of all 14 measured coefficients, typically by a third. Our checks add no k-points between the lines that a note describes, so a value can occasionally be off by several times what they show, above all where many bands cross near an edge, as in a supercell."}, "notes": ["Each mass is that of one parabolic band with as many holes and the same conductivity or Seebeck coefficient.", "While one sign of carrier conducts, the coefficient depends on how the relaxation time changes with energy, and not on its length. The second set of values has scattering in proportion to the density of states, which in doped crystals missed measurements by more, nearly always falling short, and sometimes had the wrong sign.", "Doping only moves the Fermi level in the static crystal's bands, which is crude at 10²¹ per cm³. Phonon drag and polarons are left out, and whether the crystal can be so doped or so heated isn't calculated.", "The remaining notes are on the crystal's structure and ground state.", "The gap in r²SCAN+rVV10 is typically 20 to 30% too narrow, by our tests."], "caution": "Some of these results are doubtful; see the notes after them.", "structure": {"cell": {"a": 4.14, "c": 40.621}, "sites": [["Mg", "3a", 0, 0, 0], ["Mg", "3a", 0, 0, 0.2483], ["Mg", "3a", 0, 0, 0.4965], ["Mg", "3a", 0, 0, 0.7447], ["Se", "3a", 0, 0, 0.1851], ["Se", "3a", 0, 0, 0.4334], ["Se", "3a", 0, 0, 0.9368], ["S", "3a", 0, 0, 0.6845]], "relaxed_in": "r²SCAN+rVV10", "starting_structure": "a calculated one from the Materials Project"}, "values": {"net_doping_per_cm3": [1e+18, 1e+19, 1e+20, 1e+21], "seebeck_coefficient_microvolt_per_K": {"300 K": [512, 316, 140, 77], "600 K": [649, 452, 267, 137], "900 K": [741, 544, 351, 189]}, "seebeck_coefficient_with_scattering_by_density_of_states_microvolt_per_K": {"300 K": [464, 267, 80, 35], "600 K": [558, 360, 171, 58], "900 K": [631, 433, 240, 93]}, "seebeck_coefficient_by_axis_microvolt_per_K": {"a": {"300 K": [511, 314, 138, 75], "600 K": [644, 447, 262, 132], "900 K": [734, 536, 344, 182]}, "c": {"300 K": [628, 441, 299, 116], "600 K": [801, 602, 404, 206], "900 K": [860, 662, 463, 264]}}, "conductivity_over_relaxation_time_1e18_per_ohm_m_s": {"300 K": [0.021, 0.21, 1.7, 12], "600 K": [0.015, 0.15, 1.4, 11], "900 K": [0.012, 0.12, 1.2, 11]}, "conductivity_over_relaxation_time_by_axis_1e18_per_ohm_m_s": {"a": {"300 K": [0.032, 0.31, 2.5, 16], "600 K": [0.021, 0.21, 2.0, 16], "900 K": [0.018, 0.17, 1.7, 15]}, "c": {"300 K": [0.00055, 0.0055, 0.065, 1.9], "600 K": [0.0013, 0.013, 0.14, 2.3], "900 K": [0.0021, 0.021, 0.22, 2.7]}}, "fermi_level_below_the_valence_band_top_eV": {"300 K": [-0.1, -0.04, 0.04, 0.18], "600 K": [-0.26, -0.14, -0.01, 0.16], "900 K": [-0.46, -0.28, -0.09, 0.12]}, "conductivity_mass_in_electron_masses": {"300 K": [1.3, 1.4, 1.7, 2.4], "600 K": [1.9, 1.9, 2.1, 2.5], "900 K": [2.3, 2.3, 2.3, 2.6]}, "seebeck_mass_in_electron_masses": {"300 K": [1.2, 1.2, 1.2, 2.7], "600 K": [1.7, 1.7, 1.8, 2.7], "900 K": [2.3, 2.3, 2.4, 2.9]}, "highest_power_factor_over_relaxation_time_1e10_W_per_m_K2_s": {"300 K": 6.9, "600 K": 21, "900 K": 39}, "doping_at_that_power_factor_per_cm3": {"300 K": 1e+21, "600 K": 1e+21, "900 K": 1e+21}, "seebeck_coefficient_at_that_power_factor_microvolt_per_K": {"300 K": 77, "600 K": 137, "900 K": 189}, "with_a_coefficient_of_at_least_100_microvolt_per_K": {"highest_power_factor_over_relaxation_time_1e10_W_per_m_K2_s": {"300 K": 4.4}, "doping_at_that_power_factor_per_cm3": {"300 K": 3e+20}, "seebeck_coefficient_at_that_power_factor_microvolt_per_K": {"300 K": 100}}, "gap_of_these_bands_eV": 3.26}, "ground_state": {"method": "r²SCAN+rVV10", "program": "dft", "energy_above_hull_meV_per_atom": 39, "magnetic_order": "none"}, "notes_on_the_results": {"notes": ["The bands have a gap of 3.26 eV, against a gap of 3.39 eV without spin–orbit coupling.", "The sums count the calculated bands' states within 1.2 eV of the band edges, with BoltzTraP2's limit on the Fermi function's argument (fd._FD_XMAX) set to 60. For the second set, our script finds the mean squared velocity at each energy in bins of 0.005 meV, on up to eight randomly shifted k-meshes.", "BoltzTraP2 interpolated the bands from 628 k-points that symmetry leaves distinct, and misses further points near the edges by about 1 meV. The crystal's lattice planes lie up to 13.5 Å apart, so each k-point near a band edge was put on a line of 16 across the zone, at right angles to those planes. As a check, the sums were repeated with lines of half as many, and with a Fourier series that is smoother from one line to the next, each time with other random shifts. That changes the given tables of Seebeck coefficients and conductivities by 1% or less, with a coefficient's size taken as at least 86 μV/K and at most 500.", "The values without an axis are for grains of all orientations side by side. It can conduct under 5% as well along c as it does at best, so the coefficient there is of little use.", "The highest power factor is sought among the dopings of 10¹⁷ to 10²¹ per cm³ that give the coefficient the carriers' own sign, and leave the Fermi level within 0.5 eV of the gap. At 300, 600 and 900 K it is still rising at one of those limits. At 300 K its coefficient is under 100 μV/K in size, so the carriers' own conduction of heat would leave a poor thermoelectric.", "The remaining notes are on the crystal's structure and ground state.", "Another structure of this formula, one from Alexandria in space group Pmn2_1, lies 11 meV per atom below the crystal."]}, "run_times": {"this_property": ["r²SCAN single point, 2 runs (8 atoms): 7 s (64 k-points) and 10 s (196 k-points) on 4 vCPUs (AMD EPYC).", "r²SCAN single point with band energies, 2 runs (8 atoms, 64 k-points): 7 s (bands at 8 k-points) and 14 s (bands at 41 k-points) on 4 vCPUs (AMD EPYC).", "r²SCAN+SOC single point with band energies, 3 runs (8 atoms, 64 k-points): from 5 s (bands at 18 k-points) to 11 s (bands at 24 k-points) on 16 vCPUs, summing to 24 s.", "r²SCAN+SOC single point with band energies, 3 runs (8 atoms, 64 k-points, bands at 189 k-points): 2.0 to 2.7 min each on 4 vCPUs (Intel Xeon), summing to 7.2 min.", "BoltzTraP2, band interpolation and Boltzmann transport, 3 runs (8 atoms, 24 bands): from 26 s (320 irreducible k-points) to 44 s (628 irreducible k-points) on 4 vCPUs (AMD EPYC), summing to 1.9 min.", "Together these used 45 vCPU-minutes."]}}